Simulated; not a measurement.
{"formula": "HoMnO3", "space_group": "P6_3cm", "property": "the elastic constants, and the bulk, shear and Young's moduli, in a hybrid", "method": {"name": "small strains in a hybrid, starting from the crystal as relaxed in PBE0", "program": "dft", "run_in": "PBE0", "as_run": ["The DFT code strained the relaxed crystal in PBE0. Its stresses aren't corrected for its coarse k-mesh, since we make no such correction for a magnetic insulator."], "in_general": "The crystal is strained slightly along each independent direction, in the hybrid that relaxed it and its own magnetic order. Each cell's atoms are relaxed on a coarse k-mesh, and r²SCAN's change of stress on a fine one corrects for that, except in a magnetic or correlated insulator, or where a strain nearly closes r²SCAN's gap. The moduli are Hill's means at 0 K. The DFT code relaxes the crystal and each strained cell's atoms, and gives the stresses. Our own scripts combine them and fit the constants.", "caveats": ["Our PAW files hold the 4f electrons of Ho in the core, as those of a trivalent ion, so its 4f moments and levels are left out unless a method treats that shell by name."]}, "notes": ["The DFT code strained the relaxed crystal in PBE0. Its stresses aren't corrected for its coarse k-mesh, since we make no such correction for a magnetic insulator."], "structure": {"cell": {"a": 6.097, "c": 11.366}, "sites": [["Ho", "2a", 0, 0, 0], ["Ho", "4b", "1/3", "2/3", 0.045], ["Mn", "6c", 0.3337, 0, 0.2757], ["O", "2a", 0, 0, 0.2994], ["O", "4b", "1/3", "2/3", 0.2558], ["O", "6c", 0.3065, 0, 0.1125], ["O", "6c", 0.3597, 0, 0.4386]], "relaxed_in": "PBE0", "starting_structure": "a measured one from the Crystallography Open Database"}, "values": {"bulk_modulus_in_GPa": 175, "shear_modulus_in_GPa": 83, "Young's_modulus_in_GPa": 214}, "notes_on_the_results": {"notes": ["Elastic constants in GPa (atoms relaxed under strains of about 1%, x along a and y in the plane of a and b, averaged over magnetic domains): C₁₁ = 242, C₁₂ = 117, C₁₃ = 134, C₃₃ = 347, C₄₄ = 108.", "A polycrystal, by Hill's mean: bulk modulus 175 GPa, shear modulus 82.7 GPa, Young's modulus 214 GPa, Poisson's ratio 0.30."], "on_the_method": {"caveats": ["Its ground state is ferrimagnetic by opposed spins, unequal in size or number, on sites that are all alike in the starting structure."]}}, "run_times": {"this_calculation": ["PBE0 relaxation in a fixed cell for the elastic constants, 7 runs (30 atoms, 18 k-points, spin-polarised): from 7.2 min (3 steps) to 63 min (11 steps) on 16 vCPUs, summing to 4.7 h."]}}